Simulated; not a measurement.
{"formula": "MgBi2", "space_group": "P4/nmm", "property": "optical response and colour of a metal", "method": {"name": "r²SCAN+rVV10", "program": "dft", "known_error": "In our tests on 21 metals, its reflectance near 633 nm missed the measured one by 4 percentage points in the median, but by 19 to 28 in copper, TiN and AuAl₂, and in an earlier test by 38 in VN."}, "notes": ["The spectrum is that of independent particles, without local fields or spin–orbit coupling. The free electrons' damping isn't calculated, but taken as 0.1 eV. The transitions between bands are smeared by 0.1 eV, and their lifetimes, which would smooth peaks and dips, are left out.", "Local fields would change ε most for light polarised perpendicular to its layers.", "The lowest plasmon is taken as the first energy at which ε₁ rises through zero with an ε₂ under 2, or under 5 if that zero is sharp. The strongest peak of energy loss can lie far higher. Over 8 eV ε₁ often grazes zero, so the plasmon can be many eV wide, and another zero could have counted. Its energy hasn't been tested against measurement."], "caution": "The crystal's structure or ground state is in some doubt; see the notes after the results.", "values": {"unscreened_plasma_energy_of_free_electrons_eV": 4.56, "least_unscreened_plasma_energy_over_polarisations_eV": 1.17, "polarisation_of_plasmon_and_onset": "across c", "lowest_plasmon_eV": 13.1, "interband_onset_eV": null, "reflectance_percent": {"450 nm": 58, "550 nm": 61, "633 nm": 67, "650 nm": 68}, "permittivity_at_633_nm": {"ε1": -6.1, "ε2": 8.7}, "dip_in_reflectance": {"wavelength_nm": 480, "reflectance_percent": 55}, "interband_ε2": {"0.5 eV": 205, "0.75 eV": 75, "1 eV": 32, "1.25 eV": 18, "1.5 eV": 11, "2 eV": 8.5, "3 eV": 19, "5 eV": 4.7}, "plasmonic_quality_−ε1/ε2_at_633_nm": 0.69, "colour_CIELAB": {"L*": 83, "a*": 3, "b*": 4, "C*": 5}, "sunlight_absorbed_by_an_opaque_piece_percent": 32, "daylight_through_a_10_nm_film_percent": 27, "width_of_hyperbolic_range_eV": 1.49, "absorption_of_a_small_sphere_in_water_um2_per_um3": {"400 to 700 nm": 12, "700 to 1350 nm": 2.0}, "mean_interband_ε2_from_800_to_2500_nm": 56}, "structure": {"origin_choice": 2, "cell": {"a": 4.585, "c": 8.731}, "sites": [["Mg", "2c", 0.25, 0.25, 0.2355], ["Bi", "2a", 0.75, 0.25, 0], ["Bi", "2c", 0.25, 0.25, 0.5629]], "relaxed_in": "r²SCAN+rVV10", "starting_structure": "a calculated one from the Alexandria database"}, "ground_state": {"method": "r²SCAN+rVV10", "program": "dft", "energy_above_hull_meV_per_atom": 144, "magnetic_order": "none"}, "notes_on_the_results": {"notes": ["A reflectance is a flat surface's at normal incidence, and the colour is that of its mirror reflection in daylight. They and ε are means over polarisations. The film is free-standing, and the sunlight is AM1.5G. The sphere is far smaller than the wavelength, and a value for a range is a mean over photon energy. The dip is the lowest clear local minimum from 390 to 750 nm, and its place is only rough.", "The crystal is so anisotropic that the film is calculated from the whole tensor of ε, and not from its mean. The film's value is the daylight that passes through flat grains which are much wider than the wavelength, averaged over all their orientations, for unpolarised light that falls face on. A single crystal 10 nm thick would pass 23 to 33%, depending on its orientation. A film whose grains are far smaller than its thickness would pass 28%, by Bruggeman's effective medium. We haven't tested either model of the grains against a measured film, and grains of a size between them can give a value outside both.", "The free electrons' plasma energy is 4.56 eV (5.5 across c and 1.2 along c). The plasmon is given for light polarised across c, where the crystal conducts best. With the transitions between bands, the lowest plasmon lies at 13.10 eV, where that polarisation's ε₁ rises through zero and ε₂, with the free electrons' part, is 0.48.", "Up to 8 eV, the mean ε₂ of the transitions between bands has a local peak of 19 at 2.9 eV. For light polarised across c, the ε₂ of the transitions between bands is already over 1 at 0.3 eV, the lowest energy that is looked at, so no onset is given. A clear window, in which it stays under 1 just above the plasmon, is looked for only where the plasmon lies under 5 eV.", "At 633 nm, by axis, ε is −17 + 9.3i across c and 17 + 7.5i along c. Depending on the polarisation, it reflects 81% across c and 39% along c, a contrast of 42 points.", "Between 0.5 and 5 eV, a small sphere of it in water absorbs with its most prominent peak at 4.78 eV, where its cross-section for each volume is 147 μm² per μm³ and ε is −3.5 + 2.7i. The sphere's plasmon needs ε₁ near −3.5 and a small ε₂.", "From 0.81 eV to 2.30 eV the crystal is hyperbolic: ε₁ is negative for one polarisation and positive for another, and in both larger in size than ε₂. The loss matters least at 1.52 eV, where ε is −36 + 14i across c and 14 + 6.3i along c. Its lower end is set by the positive ε₁, and just beyond it ε is 11 + 11i along c. Its upper end is set by the negative ε₁, and just beyond it ε is −9.7 + 9.8i across c.", "The remaining notes are on the crystal's structure and ground state.", "Another structure of this formula, one from the Materials Project in space group C2/m, lies 33 meV per atom below the crystal."]}, "run_times": {"this_property": ["r²SCAN+rVV10 single point with independent-particle optics (6 atoms, 384 k-points, 192-point k-mesh for the optics, 92 bands, k·p interpolation between the k-points): 1.7 min on 4 vCPUs (Intel Xeon)."]}}